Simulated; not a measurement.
{"formula": "RaSr3Co4O12", "space_group": "P1", "property": "Bader charges", "method": {"name": "r²SCAN+U (U = 2.3 eV on Co), with Bader's analysis of the density", "program": "our DFT code", "known_error": "In our tests on over 100 crystals, our DFT code's and VASP's mean charges of an element differed by 0.01 e in the median, and by about 0.3 e at most, in perchlorates, where our DFT code's match a calculation with all the electrons."}, "notes": ["A Bader charge is not an oxidation state: in a salt it's usually smaller, and in an alloy it also counts how the atoms share the space.", "Our own script averages the atoms' charges, and gives any maximum of the density on a bond between two like atoms of a non-metal or metalloid to those atoms.", "The values leave out spin–orbit coupling.", "The remaining notes are on the crystal's structure and ground state.", "Nearly all the compounds of Ra from which the hull is built are copies of like elements' compounds, so a missing competing phase is likelier than usual.", "In our tests on oxides, the gap in r²SCAN with a U missed measured ones by 0.5 eV on average, and was about as often too wide as too narrow.", "r²SCAN+U can choose the wrong magnetic order, or give one to a crystal that really has none.", "With a U, an order of the d orbitals can distort a crystal far more than it really does."], "caution": "The crystal's structure or ground state is in some doubt; see the notes after the results.", "structure": {"cell": {"a": 4.852, "b": 5.535, "c": 9.487, "alpha": 90.03, "beta": 92.03, "gamma": 90}, "sites": [["Ra", "1a", 0, 0, 0], ["Sr", "1a", 0.013, 0.5003, 0.5023], ["Sr", "1a", 0.4889, 0.499, 0.17], ["Sr", "1a", 0.5257, 0.9998, 0.6663], ["Co", "1a", 0.1956, 0.5, 0.8271], ["Co", "1a", 0.3487, 0.0001, 0.343], ["Co", "1a", 0.6953, 0.5, 0.8272], ["Co", "1a", 0.8491, 0.0005, 0.3424], ["O", "1a", 0.0878, 0.2279, 0.2698], ["O", "1a", 0.0989, 0.7725, 0.2703], ["O", "1a", 0.1214, 0.0008, 0.4931], ["O", "1a", 0.4214, 0.5001, 0.678], ["O", "1a", 0.4572, 0.2777, 0.9047], ["O", "1a", 0.457, 0.7223, 0.9049], ["O", "1a", 0.5762, 0.0003, 0.1916], ["O", "1a", 0.6072, 0.2247, 0.4159], ["O", "1a", 0.6168, 0.7764, 0.4163], ["O", "1a", 0.9303, 0.7204, 0.7484], ["O", "1a", 0.9305, 0.2796, 0.7482], ["O", "1a", 0.9669, 0.5001, 0.9782]], "relaxed_in": "r²SCAN+U (U = 2.3 eV on Co)", "starting_structure": "a guess, made by putting other elements into another crystal's structure, with its cell estimated from like compounds, by learned potentials and a fit to DFT's volumes"}, "values": {"mean_charges_e": {"Ra": 1.67, "Sr": 1.68, "Co": 1.61, "O": -1.09}, "mean_basin_volumes_Å3": {"Ra": 24.3, "Sr": 16.9, "Co": 6.6, "O": 12.8}}, "ground_state": {"method": "r²SCAN+U", "program": "our DFT code", "energy_above_hull_meV_per_atom": 17, "magnetic_order": "antiferromagnetic", "kind_of_order_is_decided_in_this_method": false}, "notes_on_the_results": {"notes": ["The remaining notes are on the crystal's structure and ground state.", "The crystal's structure is within 0.1 Å of space group Pm.", "The crystal's relaxation began in space group Pm with 20 atoms in the primitive cell, and didn't keep that symmetry.", "The magnetic order is undecided, since the lowest states are too close to rank with confidence."]}, "run_times": {"this_property": ["Our DFT code, r²SCAN+U single point with Bader charges (40 atoms, 80 k-points, spin-polarised): 5.8 min on 16 vCPUs (Intel Xeon)."]}}